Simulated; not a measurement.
{"formula": "Ag2In2TeSe3", "space_group": "C2", "property": "band gap's change with temperature", "method": {"name": "the non-adiabatic theory of Allen, Heine and Cardona, with r²SCAN's electrons and harmonic phonons from displaced atoms in a supercell", "program": "VASP 6.6.1, with our DFT code for the Born charges and the electronic permittivity; UPET 0.3.1 for the learned potentials; phonopy 4.13.0 to test the phonons; and our own scripts for the force constants, the longest polar waves and Fröhlich's estimate", "known_error": "In our tests on tetrahedral group IV, III–V and II–VI semiconductors, 12 slopes near 300 K were typically 12% off measurement, mostly too gentle, and 15 zero-point shifts 40% off (most against the values in Miglio et al., arXiv:2011.12765), mostly too large in size, but other crystals may err far more: in LiH the method missed nearly all of the gap's measured fall from 0 to 300 K."}, "notes": ["Each shift, and each change of the cell, is from the static crystal, whose atoms are at rest. A band edge's shift is positive upward in energy. The edges' wave vectors are the ground state's, and a real or warm crystal may order its valleys otherwise. Excitons, spin–orbit coupling and the phonons' anharmonicity are left out.", "The phonons were calculated in one supercell, of 64 atoms and with one wave vector for its electrons, and interpolated to a mesh of 14×14×14, with a correction for longer polar waves.", "The interpolation has the atoms' dipoles but not their quadrupoles, which overstates the piezoelectric coupling to sound, and can steepen the gap's fall by a few hundredths of a meV/K.", "With Te, spin–orbit coupling can change an edge and its shift.", "The vibrations are calculated without rVV10, in the cell that was relaxed with it.", "The real gap of some compounds of Ag widens with warming. If this is such a crystal, even the slope's sign may be wrong. After our tests, and with our DFT code, this method gave PbTe +0.03 meV/K in all and −0.08 at a fixed lattice, against a measured +0.3 to +0.5 (quoted in arXiv:1809.02643).", "Fröhlich's binding, αħω, is what the field of the polar phonons alone would give a carrier at its band edge, and is only for comparison. Its mass is the square of the mean of √m over directions and over the edge's bands, a polar phonon's energy from the edge.", "The remaining notes are on the crystal's structure and ground state.", "r²SCAN+rVV10 puts Cu's and Ag's filled d levels too high, so such a compound's gap is typically 0.6 to 1.1 eV too narrow, and can close."], "caution": "Some of these results are doubtful; see the notes after them.", "structure": {"cell": {"a": 13.485, "b": 6.165, "c": 6.248, "beta": 116.81}, "sites": [["Ag", "4c", 0.1331, 0, 0.8679], ["In", "4c", 0.1272, 0.5196, 0.3848], ["Te", "2a", 0, 0.2526, 0], ["Se", "2b", 0, 0.7603, 0.5], ["Se", "4c", 0.2507, 0.2659, 0.7412]], "relaxed_in": "r²SCAN+rVV10", "starting_structure": "a calculated one from the Open Quantum Materials Database"}, "values": {"slope_at_300_K_meV_per_K": null, "zero_point_shift_meV": null, "shift_at_300_K_meV": null, "change_from_0_to_300_K_meV": null, "band_gap_at_300_K_in_r²SCAN+rVV10_eV": null, "by_vibrations_at_a_fixed_lattice": {"slope_at_300_K_meV_per_K": 0.06, "zero_point_shift_meV": -24, "shift_at_300_K_meV": 4}, "valence_edge_at_a_fixed_lattice": {"at": "Γ", "slope_at_300_K_meV_per_K": -0.1, "zero_point_shift_meV": 12, "shift_at_300_K_meV": -21}, "conduction_edge_at_a_fixed_lattice": {"at": "Γ", "slope_at_300_K_meV_per_K": -0.03, "zero_point_shift_meV": -12, "shift_at_300_K_meV": -17}, "frohlich_coupling": {"hole": 0.39, "electron": 0.17}, "frohlich_binding_meV": {"hole": 9, "electron": 4}, "frohlich_mass_m_e": {"hole": 0.32, "electron": 0.063}, "mean_electronic_permittivity": 8.8, "mean_static_permittivity": 11.7, "mean_polar_phonon_meV": 23, "mean_phonon_meV": 15, "rms_displacement_along_one_axis_pm": {"Se": {"0 K": 4.8, "300 K": 14.2}, "Ag": {"0 K": 5.7, "300 K": 20.3}, "In": {"0 K": 4.4, "300 K": 13.6}, "Te": {"0 K": 4.4, "300 K": 14.3}}}, "ground_state": {"method": "r²SCAN+rVV10", "program": "our DFT code", "energy_above_hull_meV_per_atom": 8, "band_gap_eV": 0.41, "band_gap_with_spin_orbit_eV": 0.33, "magnetic_order": "none"}, "notes_on_the_results": {"notes": ["The thermal expansion is left out, since in the learned potential PET-OMAD, which relaxes the structure in place of DFT, some modes change so steeply with strain that the approximation fails by 300 K, as it does near a soft mode or in a very anharmonic crystal.", "Taken at face value it gives a mean linear coefficient of 4.9 × 10⁻⁶/K.", "Without the expansion there are no totals, and the values at a fixed lattice aren't those of a real crystal.", "Halving that mesh moves the shifts at 0 and 300 K by 9 and 3 meV, and the slope by 0.03 meV/K.", "The gap is narrower than any on which the supercell's one wave vector has been tested, so that may screen the vibrations wrongly.", "Ag moves so far that anharmonicity, which is left out, probably matters at 300 K.", "In VASP's runs for the vibrations, the gap between the wave vectors of the ground state's edges is 0.42 eV before any shift."]}, "run_times": {"this_property": ["Our DFT code, r²SCAN single point (8 atoms, 180 k-points): 30 s on 4 vCPUs (AMD EPYC).", "Our DFT code, r²SCAN DFPT permittivity and Born charges with their ground state (8 atoms, 180 k-points, further k-points of its own for the field's response): 4.2 min on 16 vCPUs (AMD EPYC).", "The learned potential PET-OMAD, relaxation, and quasi-harmonic phonons in supercells (8-atom unit cell): 52 s on 4 vCPUs (AMD EPYC)."]}}